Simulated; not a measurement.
{"formula": "ScMoB3", "space_group": "Cmcm", "property": "electric field gradients and quadrupole couplings", "method": {"name": "r²SCAN", "program": "dft", "known_error": "In our tests on 74 crystals, 83 quadrupole couplings of various elements lay typically 10% from the measured ones, and within 25% four times in five, though small ones can be far off."}, "notes": ["The gradients are for atoms at rest. Vzz is the tensor's principal value of largest size. A coupling is the size of eQVzz/h, for the isotope's tabulated quadrupole moment Q (Stone, IAEA, INDC(NDS)-0833, 2021). A site's number counts its element's sites in the structure's order."], "caution": "Some of these results are doubtful; see the notes after them.", "structure": {"cell": {"a": 3.324, "b": 19.254, "c": 3.108}, "sites": [["Sc", "4c", 0, 0.0712, 0.25], ["Mo", "4c", 0, 0.794, 0.25], ["B", "4c", 0, 0.382, 0.25], ["B", "4c", 0, 0.4766, 0.25], ["B", "4c", 0, 0.6674, 0.25]], "relaxed_in": "r²SCAN", "starting_structure": "a calculated one from the Open Quantum Materials Database"}, "values": {"sites": {"Sc": {"Vzz_1e21_V_per_m2": 0.99, "asymmetry": 0.31, "isotope": "45Sc", "quadrupole_coupling_size_MHz": 5.25, "highest_NQR_line_MHz": 1.11}, "Mo": {"Vzz_1e21_V_per_m2": 8.64, "asymmetry": 0.72, "isotope": "95Mo", "quadrupole_coupling_size_MHz": 4.6, "highest_NQR_line_MHz": 1.27}, "B1": {"Vzz_1e21_V_per_m2": 0.11, "asymmetry": 0.11, "Vzz_axis": "along a", "isotope": "11B", "quadrupole_coupling_size_MHz": 0.105, "highest_NQR_line_MHz": 0.053}, "B2": {"Vzz_1e21_V_per_m2": -0.18, "asymmetry": 0.16, "Vzz_axis": "along c", "isotope": "11B", "quadrupole_coupling_size_MHz": 0.177, "highest_NQR_line_MHz": 0.089}, "B3": {"Vzz_1e21_V_per_m2": 0.2, "asymmetry": 0.83, "Vzz_axis": "along a", "isotope": "11B", "quadrupole_coupling_size_MHz": 0.2, "highest_NQR_line_MHz": 0.111}}}, "ground_state": {"method": "r²SCAN", "program": "dft", "energy_above_hull_meV_per_atom": 40, "magnetic_order": "none"}, "notes_on_the_results": {"notes": ["By Löwdin's projections, B1's p orbital along the axis of Vzz holds 0.92 electrons, and the two across it 0.86 each on average; B2's p orbital along the axis of Vzz holds 0.87 electrons, and the two across it 0.89 each on average; B3's p orbital along the axis of Vzz holds 0.88 electrons, and the two across it 0.87 each on average. These counts move charge from anions to cations, so they compare only between sites with like neighbours, and to about 0.03 electron. In our tests an imbalance of under 0.2 electron followed the gradient poorly.", "At Sc and Mo, a coarser mesh of k-points may change the gradient by up to a quarter, or by 0.04 × 10²¹ V/m² where it is small.", "Where the asymmetry is near 1, Vzz's sign and axis say little."]}, "run_times": {"this_property": ["r²SCAN single point with electric field gradients, 2 runs (10 atoms): 9 s (1,920 k-points) and 15 s (3,888 k-points) on 16 vCPUs (AMD EPYC).", "r²SCAN single point (10 atoms, 900 k-points): 19 s on 4 vCPUs (AMD EPYC).", "Together these used 7.7 vCPU-minutes."]}}